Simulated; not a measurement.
{"formula": "BaSr2Mn2Si4O14", "space_group": "C2", "property": "surface energy and band edges", "of": {"face": "(2 0 -1)", "terminations": ["O, with Mn at 0.13 Å beneath it as cut", "SrO, with O at 0.59 Å beneath it as cut"]}, "method": {"name": "r²SCAN+U (U = 1.7 eV on Mn) on a slab", "program": "dft"}, "notes": ["The cut parts a slightly buckled plane of atoms, and a face that ends in the whole plane can have very different values.", "The cut breaks 10.3 Sr–O (2.56 to 2.70 Å), 4.4 Mn–O (1.86 to 2.31 Å), 2.9 Ba–O (2.67 Å) and 1.5 Si–O (1.61 Å) bonds per nm², besides 2.9 Ba–O (3.43 Å) contacts, for the two new faces together.", "The slab's two sides differ, so its energy and stress are their means, and any pair of numbers is in the order of the terminations.", "With a U, the d or f electrons at a face may have several states, and no other was sought.", "The slab is bare and stoichiometric. A learned potential (PET-OMat) chose its cut.", "The remaining notes are on the crystal's structure and ground state.", "In our tests on oxides, the gap in r²SCAN with a U missed measured ones by 0.5 eV on average, and was about as often too wide as too narrow.", "r²SCAN+U can choose the wrong magnetic order, or give one to a crystal that really has none."], "caution": "Some of these results are doubtful; see the notes after them.", "values": {"mean_surface_energy_J_per_m2": null, "ionisation_energy_eV": null, "electron_affinity_eV": null}, "structure": {"cell": {"a": 14.665, "b": 7.789, "c": 5.165, "beta": 93.33}, "sites": [["Ba", "2a", 0, 0.0032, 0], ["Sr", "4c", 0.2039, 0.3246, 0.9814], ["Mn", "2a", 0, 0.53, 0], ["Mn", "2b", 0, 0.3366, 0.5], ["Si", "4c", 0.1309, 0.6532, 0.462], ["Si", "4c", 0.1742, 0.0303, 0.5141], ["O", "4c", 0.0599, 0.3533, 0.1929], ["O", "4c", 0.0621, 0.7055, 0.221], ["O", "4c", 0.0966, 0.146, 0.6347], ["O", "4c", 0.099, 0.5141, 0.6688], ["O", "4c", 0.1623, 0.8306, 0.6236], ["O", "4c", 0.184, 0.0348, 0.2088], ["O", "4c", 0.2272, 0.5886, 0.3301]], "relaxed_in": "r²SCAN+U (U = 1.7 eV on Mn)", "starting_structure": "a measured one from the Crystallography Open Database", "slab": {"atoms": 115, "thickness_A": 21.7, "surface_cell": {"a": 7.79, "b": 9.55, "gamma": 114.1}}}, "ground_state": {"method": "r²SCAN+U", "program": "dft", "energy_above_hull_meV_per_atom": 0, "magnetic_order": "ferromagnetic", "kind_of_order_is_decided_in_this_method": false}, "notes_on_the_results": {"notes": ["As cut, the slab has an electric field inside, from a polar cut or from charge that passes between its sides, and it wasn't relaxed. Another termination of this face needn't have one. Such a field tilts a slab's levels, and makes its energy depend on its thickness. So its figures are unreliable, and none is given as a value.", "The remaining notes are on the crystal's structure and ground state.", "The magnetic order is undecided, since the lowest states are too close to rank with confidence."], "on_the_method": {"known_error": "None applies, since it gives no value."}}, "run_times": {"this_property": ["The learned potential PET-OMat, first guess at the structure, which DFT may not use (23 atoms): 11 s on 4 vCPUs (AMD EPYC).", "The learned potential PET-OMat, screening and relaxations of candidate slabs, 6 runs: from 85 s (at most 96 atoms, 1 face) to 10 min (at most 96 atoms, 12 faces) on 16 vCPUs, summing to 38 min.", "r²SCAN+U single point, 34 runs (spin-polarised): from 16 s (23 atoms, 48 k-points) to 17 min (115 atoms, 44 k-points, cell with vacuum) on 16 vCPUs (AMD EPYC), summing to 2.8 h.", "r²SCAN+U single point, 6 runs (spin-polarised, cell with vacuum): from 12 min (115 atoms, 44 k-points) to 62 min (138 atoms, 44 k-points) on 32 vCPUs, summing to 2.4 h.", "r²SCAN+U relaxation in a fixed cell, 13 runs (spin-polarised): from 43 s (23 atoms, 56 k-points, 6 steps) to 18 min (115 atoms, 21 k-points, cell with vacuum, 8 steps) on 16 vCPUs (AMD EPYC), summing to 86 min.", "HSE06 single point with band energies (23 atoms, 30 k-points, bands at 3 k-points, spin-polarised): 90 s on 16 vCPUs (AMD EPYC).", "r²SCAN+U single point with band energies (23 atoms, 30 k-points, bands at 1 k-point, spin-polarised): 35 s on 4 vCPUs (AMD EPYC).", "r²SCAN+U single point with band energies, 2 runs (138 atoms, spin-polarised, cell with vacuum): 10 min (9 k-points, bands at 14 k-points) and 14 min (12 k-points, bands at 22 k-points) on 16 vCPUs (AMD EPYC).", "HSE06 single point, 2 runs (spin-polarised, cell with vacuum): 2.1 h (92 atoms, 4 k-points) and 3.0 h (69 atoms, 8 k-points) on 32 vCPUs (AMD EPYC).", "HSE06 single point, unfinished (92 atoms, 8 k-points, spin-polarised, cell with vacuum): 10 h on 32 vCPUs (AMD EPYC).", "Together these used 643 vCPU-hours.", "These runs were for 9 cuts of its faces together."]}}